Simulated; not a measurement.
{"step": "CH3OH* → CH3O* + H*", "covered_by": "(Cp)*, 3 in the cell, or 1.6 a nm²", "abbreviations": {"Cp": "cyclopentadienyl, C5H5"}, "face": "Ir(211)", "about": "Part of a network of reactions for the thermal atomic layer deposition of Ir on itself. The slab was cut from the crystal at rev-vdW-DF2's lattice (a = 3.859 Å), and is 8.5 Å thick, with its lowest 50% of atoms held. It has (111) terraces three atoms wide, between (100) steps. In rev-vdW-DF2's tests of this slab with Cl, CO and an adatom, a finer k-mesh than the energies' moved an energy of adsorption by up to 0.008 eV (0.4%), a wider cell (where the site was the same) by 0.009 eV (0.5%), and more held layers by 0.02 eV (1.2%), where the percentages are of those energies' mean size.", "method": "Plane-wave PAW DFT in our DFT code. rev-vdW-DF2 made the structures and vibrations, from starts that learned potentials proposed, and r²SCAN+rVV10, optB88-vdW and RPBE are single points on those structures. optB88-vdW is close kin to rev-vdW-DF2, so their agreement shows little. RPBE has no dispersion, so it binds large fragments too weakly, to the slab and to each other. A star marks what is adsorbed. Energies are electronic, with no zero-point energy unless they say so. PET-MAD ran with D3 dispersion. The slab is Ir120, with its lowest 60 atoms held, in a cell of 1.82 nm² by 25 Å, with a dipole correction. Its k-mesh is 2×2 shifted for structures and 2×2 shifted for energies, which are extrapolated from a Gaussian smearing of 0.2 eV. Each energy had a search for lower electronic states. rev-vdW-DF2's also tested for a magnet, and the other methods have spin only where it found one. In a bond or a structure the slab's atoms are marked (s) and the layer's (l), and z is from the slab's highest atom under the layer alone. Atoms count as bonded within 1.22 times the sum of their covalent radii plus 0.1 Å, and hollows of different stacking aren't told apart. Wavenumbers are with the slab held still, so by the reduced mass the stretch of a bond to one of its atoms is too low, by up to about half where that atom is much the lighter. The layer is held still too, so the stretch of a heavy atom's bond to one of its light atoms can be several times too low. The layer's copies are spectators, and whatever the equation names is added to them. Every structure has that same count, which stay whole on the slab but are arranged anew, and its energy is taken against the layer alone, as its own search arranged it, which needn't be the lowest way. What is added can squeeze the spectators into the rest of a small cell, which can cost more than on a wide face at this coverage. Only a metal atom that is added, bare or in a complex, may bond to spectators, and not if one of its ligands is their like. Any other bond to one counts as another species, and so as another step. Whether such a layer would form, or last at a process's temperature, isn't tested here. Each reactant and product is at its lowest found, in a cell of its own with the whole layer.", "the_layer_alone_in_rev-vdW-DF2": {"copies_by_their_bonds": {"C to 1 Ir (×5)": 3}}, "search": "The learned potential PET-MAD began 18 scans and 40 guesses with the bonds half made, tried tops in 64 further arrangements of the spectators, and refined the lowest. DFT tried 3 of its lowest paths, and a lower one may exist. Moves between sites, of the spectators too, are taken to be faster than the step.", "known_errors": ["Against 15 barriers of small molecules on Ru, Rh, Ir and NiAl, derived from measurements (three are those of functionals that match molecular beams, one of them RPBE), the mean absolute error was 0.41 eV (46% of the mean size) in rev-vdW-DF2, 0.50 (55%) in r²SCAN+rVV10, 0.35 (39%) in optB88-vdW and 0.16 (18%) in RPBE. On average rev-vdW-DF2 put the 7 from the gas 0.56 eV (77%) too low, the 5 splittings on the surface 0.29 eV (31%) too low and the 3 recombinations 0.28 eV (22%) too high. In rev-vdW-DF2, 29 differences between them of over 0.2 eV (0.87 on average) were 58% off, and 86% had the right sign. So rev-vdW-DF2 missed our pass mark (0.2 eV and 25%, with differences under 50% off and 85% right in sign). RPBE met it. Trends between faces are barely tested. No measured case had a halogen, a precursor or a large ligand, or was on Mo or a silicide.", "That check is of clean faces. Among spectators only two values were checked, water's binding among O on Ru and CO's barrier to burning among O on Rh (with 0.44 of a layer, against the measured 0.5), and the mean absolute error was 0.18 eV (20% of the mean size) in rev-vdW-DF2, 0.33 (37%) in r²SCAN+rVV10, 0.18 (21%) in optB88-vdW and 0.27 (30%) in RPBE. These are too few for a pass.", "A lower arrangement may exist. A fragment that is no step's reactant has seldom had such a start.", "Of 161 random states and tops on covered faces, a search twice as long from another seed found one lower by over 0.1 eV for 29 (18%), by 1.12 eV at most, and only a higher one for 25. It found one for 1 of the 2 that had none.", "In 14 random cases with no spin in the narrower cells, VASP's r²SCAN+rVV10 gave the saddles' heights over their two ends within 0.008 eV of this program's on average (1.0% of their mean size), and 0.04 eV at worst."], "outcome": "The top is a saddle that was converged on DFT's forces, with a negative curvature along its mode. DFT relaxations from its two sides gave the structures before and after it. Those could stop at 0.05 eV/Å, so either may be a shelf and no true minimum.", "top_above_the_reactants_eV": {"covered": {"rev-vdW-DF2": 0.5, "r²SCAN+rVV10": 0.57, "optB88-vdW": 0.51, "RPBE": 0.49, "range": "0.08 eV, 15% of their mean size (0.07 eV without RPBE)"}, "clean": {"rev-vdW-DF2": 0.55, "r²SCAN+rVV10": 0.63, "optB88-vdW": 0.57, "RPBE": 0.58}}, "top_above_the_free_molecule_eV": {"covered": {"rev-vdW-DF2": -0.29, "r²SCAN+rVV10": -0.4, "optB88-vdW": -0.31, "RPBE": 0.42, "range": "0.82 eV, 231% of their mean size (0.11 eV without RPBE)", "signs": "differ, but only by RPBE's"}, "clean": {"rev-vdW-DF2": -0.36, "r²SCAN+rVV10": -0.48, "optB88-vdW": -0.36, "RPBE": 0.31}}, "top_above_the_products_eV": {"covered": {"rev-vdW-DF2": 1.25, "r²SCAN+rVV10": 1.43, "optB88-vdW": 1.25, "RPBE": 1.2, "range": "0.23 eV, 18% of their mean size (0.18 eV without RPBE)"}, "clean": {"rev-vdW-DF2": 1.32, "r²SCAN+rVV10": 1.5, "optB88-vdW": 1.32, "RPBE": 1.27}}, "reaction_energy_eV": {"covered": {"rev-vdW-DF2": -0.75, "r²SCAN+rVV10": -0.85, "optB88-vdW": -0.73, "RPBE": -0.71, "range": "0.14 eV, 18% of their mean size (0.12 eV without RPBE)", "signs": "agree"}, "clean": {"rev-vdW-DF2": -0.77, "r²SCAN+rVV10": -0.87, "optB88-vdW": -0.75, "RPBE": -0.69}}, "rise_of_the_top_from_the_clean_face_eV": {"rev-vdW-DF2": 0.07, "r²SCAN+rVV10": 0.08, "optB88-vdW": 0.05, "RPBE": 0.11, "range": "0.06 eV, of values near zero (0.03 eV without RPBE)", "signs": "agree"}, "rates": {"about": "By transition-state theory, at kT/h over the highest in free energy of the top and the two sides, with no tunnelling, diffusion or count of equivalent paths. Where two fragments meet, a constant is per site, and is to be multiplied by both coverages. The adsorbate's atoms vibrate harmonically on a rigid slab, with imaginary modes and those under 50 cm⁻¹ raised to that, which understates the entropy of what is loosely bound. They leave out the layer's own vibrations and the entropy of its arrangements.", "°C": [200, 300, 400], "forward": {"rev-vdW-DF2_zero_point_change_to_the_top_eV": -0.2, "rev-vdW-DF2_prefactor_over_the_top_at_300_°C_per_s": "4.5e+12", "log10_rate_constant_per_s": {"rev-vdW-DF2": [9.3, 10.0, 10.4], "r²SCAN+rVV10": [8.6, 9.3, 9.9], "optB88-vdW": [9.2, 9.9, 10.3], "RPBE": [9.5, 10.1, 10.5], "range": [0.9, 0.8, 0.6], "range_without_RPBE": [0.7, 0.7, 0.5]}}, "backward": {"rev-vdW-DF2_zero_point_change_to_the_top_eV": -0.06, "rev-vdW-DF2_prefactor_over_the_top_at_300_°C_per_s": "1.5e+13", "log10_rate_constant_per_s": {"rev-vdW-DF2": [0.4, 2.7, 4.3], "r²SCAN+rVV10": [-1.4, 1.2, 3.0], "optB88-vdW": [0.5, 2.8, 4.4], "RPBE": [1.0, 3.2, 4.7], "range": [2.4, 2.0, 1.7], "range_without_RPBE": [1.9, 1.6, 1.4]}}, "from_the_gas": {"about": "Of an ideal gas that is trapped at every collision, and then either leaves or takes this step, on 15 sites a nm². It assumes a free way to where the path begins, which may be a ready hole in the layer, so the real chance may be orders of magnitude lower.", "collisions_per_site_and_s_at_10_Pa": [14000.0, 13000.0, 12000.0], "log10_chance_per_collision_if_the_way_in_is_free": {"rev-vdW-DF2": [-0.1, -0.3, -0.6], "r²SCAN+rVV10": [0.0, 0.0, -0.1], "optB88-vdW": [-0.1, -0.2, -0.5], "RPBE": [-6.9, -6.3, -5.8], "range": [6.9, 6.3, 5.7], "range_without_RPBE": [0.1, 0.3, 0.5]}}}, "in_rev-vdW-DF2": {"apart": {"CH3OH*": "O to 1 Ir", "CH3O*": "O to 2 Ir", "H*": "H to 2 Ir"}, "along_the_path": {"before": {"eV_against_the_top_on_the_structures_mesh": -0.43, "parting_O5–H6_Å": 0.98, "bonded": "O to 1 Ir"}, "top": {"eV_against_the_top_on_the_structures_mesh": 0.0, "parting_O5–H6_Å": 1.37, "bonded": "O to 1 Ir; H to 1 Ir"}, "after": {"eV_against_the_top_on_the_structures_mesh": -1.01, "parting_O5–H6_Å": 4.28, "bonded": "O to 1 Ir; H to 2 Ir"}}, "at_the_top": {"bonds_to_the_slab_Å": {"O5–Ir(s)": [2.11], "H6–Ir(s)": [1.77]}, "own_bonds_Å": {"C1–H2": 1.1, "C1–H3": 1.1, "C1–H4": 1.1, "C1–O5": 1.43}, "bader_charge_e": -0.2, "bader_charges_e": {"C1": 0.48, "H2": 0.01, "H3": 0.02, "H4": -0.0, "O5": -0.94, "H6": 0.23}, "work_function_eV": {"the_layer_alone": 4.24, "with_it": 4.21}, "wavenumbers_cm-1": "1065i 69 123 157 194 223 392 736 973 1085 1127 1141 1400 1419 1430 2893 2960 2983", "to_the_nearest_spectators_Å": ["H4–H(l) 2.16", "H4–H(l) 2.25", "H3–H(l) 3.88"], "structure_Å": "C1 0.00 0.00 2.51; H2 0.08 -0.42 3.53; H3 0.86 -0.33 1.90; H4 0.01 1.10 2.56; O5 -1.24 -0.43 1.94; H6 -1.07 -1.68 1.38; Ir(s) -1.57 0.03 -0.09; Ir(s) -1.09 -2.63 -0.11; H(l) 1.73 2.20 1.86; H(l) -1.17 3.01 2.54; H(l) 4.55 -1.38 2.53"}}, "notes": ["Some of the clean face's values are from a cell of another width."], "doubts": ["The barrier to getting through the layer from the gas has no estimate here, and may be what limits this step."], "run_times": ["a search for a fragment's layers with the learned potential PET-MAD (220 atoms): 7,544 s on 16 vCPUs (AMD EPYC).", "anneals by molecular dynamics, and relaxations with a learned potential, and not DFT (150 atoms): 92 s on one shared H100.", "relaxations with a learned potential, and not DFT (150 atoms): 2 s on one shared H100.", "rev-vdW-DF2 relaxation of a slab in our DFT code, 4 runs (150 atoms): 554 to 1,380 s each on 16 vCPUs (AMD EPYC).", "rev-vdW-DF2 single point on a slab in our DFT code, with a search for lower electronic states, 4 runs (150 to 156 atoms): 77 to 819 s each on 16 vCPUs (AMD EPYC, Intel Xeon).", "a search for a fragment's poses with the learned potential PET-MAD (126 atoms): 439 s on 16 vCPUs (AMD EPYC).", "a search for a step's saddles with the learned potential PET-MAD, 2 runs (126 to 156 atoms): 676 to 1,384 s each on 16 vCPUs (AMD EPYC).", "a search for a fragment's poses among spectators with the learned potential PET-MAD (156 atoms): 448 s on 16 vCPUs (Intel Xeon).", "rev-vdW-DF2 search for a saddle and its ends in our DFT code, with the learned potential PET-MAD choosing the steps (156 atoms): 3,249 s on 16 vCPUs (AMD EPYC).", "r²SCAN+rVV10 single point on a slab in our DFT code, with a search for lower electronic states, 2 runs (150 to 156 atoms): 259 to 275 s each on 16 vCPUs (AMD EPYC, Intel Xeon).", "optB88-vdW single point on a slab in our DFT code, with a search for lower electronic states, 2 runs (150 to 156 atoms): 162 to 316 s each on 16 vCPUs (AMD EPYC, Intel Xeon).", "RPBE single point on a slab in our DFT code, with a search for lower electronic states, 2 runs (150 to 156 atoms): 76 to 147 s each on 16 vCPUs (AMD EPYC, Intel Xeon).", "rev-vdW-DF2 force constants of an adsorbate by finite differences in our DFT code (156 atoms): 2,183 s on 16 vCPUs (AMD EPYC)."]}